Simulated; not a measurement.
{"formula": "MgMn2Pd9", "space_group": "P4/mmm", "property": "plasma frequency and Fermi velocity", "method": {"name": "r²SCAN", "program": "The DFT code and BoltzTraP2 26.3.1", "known_error": "In our tests on 28 metals, its plasma frequencies missed the measured ones by 13% in the median and were mostly too high, most of all in the magnets Fe and FeSn, at 1.7 and 2.6 times the measured."}, "notes": ["BoltzTraP2 interpolated the bands from 7056 irreducible k-points. The sums over the Fermi surface are at 300 K, without spin–orbit coupling. The plasma frequency is Drude's, unscreened. All electrons are taken to have one mean free path λ, which isn't calculated. Correlations that make electrons heavier are left out.", "These are the figures of the magnetic order that is given, and can change much with that order.", "The remaining notes are on the crystal's structure and ground state.", "r²SCAN can give a metal moments that are too large, or that the real one lacks, and can choose the wrong order."], "values": {"plasma_frequency_eV": 4.26, "rms_fermi_velocity_1e5_m_per_s": 3.4, "resistivity_times_mean_free_path_1e-16_ohm_m2": 11.4, "lowest_plasma_frequency_eV": 3.49, "highest_plasma_frequency_eV": 4.6, "resistivity_times_mean_free_path_along_best_axis_1e-16_ohm_m2": 9.82, "resistivity_times_mean_free_path_along_worst_axis_1e-16_ohm_m2": 16.7}, "structure": {"cell": {"a": 3.908, "c": 11.756}, "sites": [["Mg", "1a", 0, 0, 0], ["Mn", "2g", 0, 0, 0.334], ["Pd", "1c", 0.5, 0.5, 0], ["Pd", "2e", 0, 0.5, 0.5], ["Pd", "2h", 0.5, 0.5, 0.3348], ["Pd", "4i", 0, 0.5, 0.1692]], "relaxed_in": "r²SCAN", "starting_structure": "a calculated one from the Alexandria database"}, "ground_state": {"method": "r²SCAN", "program": "dft", "energy_above_hull_meV_per_atom": 4, "magnetic_order": "antiferromagnetic"}, "notes_on_the_results": {"notes": ["The plasma frequency is 4.60 eV in the ab plane and 3.49 along c, with a root mean square of 4.26. On their own k-mesh, these sums have 0.90 states per eV and atom at the Fermi level.", "The resistivity times λ is 9.82 × 10⁻¹⁶ Ω m² in the ab plane and 16.7 along c, with a harmonic mean of 11.4."]}, "run_times": {"this_property": ["r²SCAN single point with band energies, 73 runs (24 atoms, 324 k-points, spin-polarised): from 48 s (bands at 36 k-points) to 3.3 min (bands at 202 k-points) on 16 vCPUs, summing to 2.2 h.", "BoltzTraP2, band interpolation and Boltzmann transport, 6 runs (24 atoms, 34 bands): from 6 s (36 irreducible k-points) to 80 s (2,686 irreducible k-points) on 4 vCPUs (AMD EPYC), summing to 2.2 min.", "BoltzTraP2, band interpolation and Boltzmann transport (24 atoms, 34 bands, 7,056 irreducible k-points): 5.1 min on 32 vCPUs (AMD EPYC).", "Together these used 38 vCPU-hours."]}}